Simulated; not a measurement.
{"formula": "NaGe2VO6", "space_group": "C2/c", "property": "lattice thermal conductivity", "of": {"temperature_K": 600}, "method": {"name": "the phonons' Boltzmann equation with three-phonon, four-phonon and isotope scattering but none by spins, and wave-like tunnelling between branches, on forces from r²SCAN+U", "program": "The DFT code, phono3py 4.13 and FourPhonon 1.3, with our own scripts for the force constants", "known_error": "In our test of r²SCAN near 300 K on 7 crystals with such strongly damped phonons, it was typically a factor of 1.4 from the measured value, and mostly too low. None of those was a metal or a magnet, or held hydrogen."}, "notes": ["The conductivity is a mean over directions, for the perfect lattice as it is at 0 K, whether or not that survives to this temperature.", "The force constants were fitted to the forces in 70 randomly displaced supercells, with Born charges found by perturbation theory with PBEsol+U, on the crystal as relaxed in that, with a U of 2.4 eV on V.", "The forces are those of the antiferromagnetic state that was calculated, at 0 K. Heat that the spins carry is left out, and so is their scattering of phonons. That scattering would lower the lattice's part, above all where the spins are disordered. In our test at 300 K, MnF₂, MnO and MnTe, and NiO and Fe₂O₃ with a U, came out at 0.7 to 1.4 times their measured conductivities, but Cr₂O₃ at 3.4 times.", "The strongest bonds set the cubic forces' share, which says little of a loosely held atom.", "The carriers' medians are weighted by the heat that each mode carries, and that of the free path needn't be the product of the other two. These medians follow whichever modes still carry the heat, so more scattering can raise them.", "Branches are counted from the lowest at each wavevector.", "The phonons' mesh has 350 wavevectors, and a listed mode's share of the heat is that of all its equivalent wavevectors together. The modes nearest Γ also stand for the longer waves that the mesh misses, so their shares, and those of the lowest frequencies, depend on the mesh.", "Tunnelling between branches is in the conductivity, and is left out of the shares of the heat and of the medians.", "An element's sites are numbered in the order in which the structure lists them.", "The heat capacity and the diffusivity too are the vibrations' alone.", "Wavevectors q are in the reciprocal axes of the conventional cell.", "The remaining notes are on the crystal's structure and ground state.", "In our tests on oxides, the gap in r²SCAN with a U missed measured ones by 0.5 eV on average, and was about as often too wide as too narrow.", "r²SCAN+U can choose the wrong magnetic order, or give one to a crystal that really has none."], "caution": "Some of these results are doubtful; see the notes after them.", "structure": {"cell": {"a": 9.982, "b": 8.795, "c": 5.477, "beta": 105.53}, "sites": [["Na", "4e", 0, 0.1911, 0.25], ["Ge", "8f", 0.2119, 0.0965, 0.7672], ["V", "4e", 0, 0.5914, 0.25], ["O", "8f", 0.1069, 0.4147, 0.1357], ["O", "8f", 0.1352, 0.2704, 0.6731], ["O", "8f", 0.1403, 0.0231, 1.004]], "relaxed_in": "r²SCAN+U (U = 1 eV on V)", "starting_structure": "a measured one from the Crystallography Open Database"}, "values": {"conductivity_W_per_m_K": 2.7, "conductivity_by_axis_W_per_m_K": {"a": 2.3, "b": 2.6, "c": 3.3}, "principal_conductivities_W_per_m_K": [2.2, 2.6, 3.3], "isotopically_pure_conductivity_W_per_m_K": 2.7, "conductivity_in_100_nm_grains_W_per_m_K": 2.4, "conductivity_by_axis_within_one_100_nm_grain_W_per_m_K": {"a": 2.0, "b": 2.2, "c": 3.0}, "frequency_below_which_heat_is_carried_in_100_nm_grains_cm-1": {"50%": 81, "90%": 265}, "percent_of_heat_by_the_lowest_three_branches_in_100_nm_grains": 63, "lattice_thermal_diffusivity_mm2_per_s": 0.83, "isochoric_heat_capacity_MJ_per_m3_K": 3.26, "heat_carriers": {"median_free_path_nm": 8.8, "median_speed_km_per_s": 3.3, "median_lifetime_ps": 2.5, "percent_of_heat_capacity_that_carries_half_the_heat": 0.79}, "frequency_below_which_heat_is_carried_cm-1": {"50%": 72, "90%": 239}, "percent_of_heat_by_frequency_cm-1": {"0 to 50": 31, "50 to 100": 36, "100 to 150": 13, "150 to 200": 7, "200 to 250": 4, "250 to 300": 2, "300 to 350": 1, "350 to 400": 1, "400 to 450": 1, "over 450": 4}, "percent_of_heat_by_branch": {"1": 19, "2": 29, "3": 20, "4": 4, "5": 4, "6": 2, "7 to 60": 23}, "modes_that_carry_the_most_heat": [{"branch": 3, "at": "q = (1/5, 0, 0)", "equivalent_wavevectors": 2, "frequency_cm-1": 46, "speed_km_per_s": 6.4, "lifetime_ps": 9.5, "percent_of_heat": 3.2}, {"branch": 3, "at": "q = (0, 1/5, 0)", "equivalent_wavevectors": 2, "frequency_cm-1": 46, "speed_km_per_s": 6.0, "lifetime_ps": 8.9, "percent_of_heat": 3.0}, {"branch": 2, "at": "q = (1/5, 1/5, 0)", "equivalent_wavevectors": 4, "frequency_cm-1": 36, "speed_km_per_s": 3.3, "lifetime_ps": 14, "percent_of_heat": 2.5}, {"branch": 3, "at": "q = (0, 0, 1/7)", "equivalent_wavevectors": 2, "frequency_cm-1": 60, "speed_km_per_s": 6.3, "lifetime_ps": 5.5, "percent_of_heat": 2.4}, {"branch": 3, "at": "q = (0, 1/5, 1/7)", "equivalent_wavevectors": 4, "frequency_cm-1": 72, "speed_km_per_s": 5.6, "lifetime_ps": 3.9, "percent_of_heat": 2.1}, {"branch": 2, "at": "q = (1/5, 1/5, −1/7)", "equivalent_wavevectors": 4, "frequency_cm-1": 49, "speed_km_per_s": 3.8, "lifetime_ps": 8.8, "percent_of_heat": 2.1}, {"branch": 3, "at": "q = (1/5, 1/5, 0)", "equivalent_wavevectors": 4, "frequency_cm-1": 65, "speed_km_per_s": 5.6, "lifetime_ps": 4.1, "percent_of_heat": 2.0}, {"branch": 2, "at": "q = (0, 0, 1/7)", "equivalent_wavevectors": 2, "frequency_cm-1": 30, "speed_km_per_s": 3.3, "lifetime_ps": 16, "percent_of_heat": 1.9}], "heat_capacity_weighted_anharmonic_linewidth_percent_of_frequency": 4.9, "cubic_forces_at_classical_thermal_displacements_percent_of_harmonic": 23, "four_phonon_percent_of_heat_carrying_phonons_scattering": 14, "tunnelling_percent_of_conductivity": 28}, "ground_state": {"method": "r²SCAN+U", "program": "dft", "energy_above_hull_meV_per_atom": 0, "magnetic_order": "antiferromagnetic"}, "notes_on_the_results": {"notes": ["The direction of the lowest principal value lies 3° from the normal to b and c.", "The conductivity would be 13% higher without four-phonon scattering, and 1% lower in the relaxation-time approximation.", "Our own correction for the longest sound waves, which phono3py's mesh samples poorly, gives 11% of the conductivity.", "The grains' walls are taken to scatter every phonon. The conductivity in grains includes 0.76 W/(m K) of tunnelling, which was calculated again with the walls' scattering added to the modes' widths. The values by axis within one grain include tunnelling.", "Tunnelling isn't calculated again for the mean values without four-phonon scattering and with one isotope of each element, but is held at 0.76 W/(m K).", "By the fitted force constants, the lowest optical mode at Γ is 87 cm⁻¹, with 51% of its kinetic energy on O (46% on O3) and 48% on Ge; and the lowest mode of the waves that double the cell, at q = (1/2, 1/2, 0), is 65 cm⁻¹, with 54% of its kinetic energy on Ge and 34% on O (24% on O3). A mode can be low because its atoms are heavy, so these shares needn't show which atom is held most loosely.", "At 600 K its phonons are strongly damped. Heat then also shifts their frequencies, which is left out, and can change the value by a third or more.", "A separate calculation of its harmonic spectrum, by frozen waves, found no imaginary mode at its own wavevectors."]}, "run_times": {"this_property": ["Drawing of randomly displaced supercells: 2 s on 4 vCPUs (AMD EPYC).", "r²SCAN+U single point, 74 runs (spin-polarised): from 31 s (60 atoms, 9 k-points) to 6.0 min (100 atoms, 9 k-points) on 16 vCPUs (AMD EPYC), summing to 1.9 h.", "PBEsol+U single point, 4 runs (20 atoms, spin-polarised): from 14 s (30 k-points, light settings) to 28 s (48 k-points) on 4 vCPUs (AMD EPYC), summing to 85 s.", "PBEsol+U single point (20 atoms, 180 k-points, spin-polarised): 24 s on 16 vCPUs (AMD EPYC).", "PBEsol+U search for the lowest filling of the orbitals, 2 runs (20 atoms, 12 k-points, spin-polarised, light settings): 15 to 55 s each on 4 vCPUs (AMD EPYC).", "PBEsol+U relaxation (20 atoms, 48 k-points, spin-polarised, 7 steps): 23 s on 16 vCPUs (AMD EPYC).", "PBEsol+U single point with band energies, 2 runs (20 atoms, 180 k-points, spin-polarised): 22 s (bands at 5 k-points) and 32 s (bands at 87 k-points) on 16 vCPUs (AMD EPYC).", "PBEsol+U DFPT permittivity and Born charges with their ground state (20 atoms, 60 k-points, further k-points of its own for the field's response, spin-polarised): 69 s on 16 vCPUs (AMD EPYC).", "phono3py and FourPhonon, phonon Boltzmann transport with three-phonon scattering and randomly sampled four-phonon processes, after a fit of force constants to given forces (20 atoms, 350 three-phonon q-points): 5.8 min on 16 vCPUs (AMD EPYC).", "Together these used 33 vCPU-hours."]}}